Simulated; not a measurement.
{"formula": "Mg2TiSnO6", "space_group": "R3", "property": "electronic permittivity and Born charges", "method": {"name": "HSE06 perturbation theory, with the ions held, on the structure from r²SCAN", "program": "dft", "known_error": "In our tests of HSE06 on 19 crystals without moments, the electronic permittivity was typically 2% from the measured one, and at worst 35% too low."}, "notes": ["The indices and the reflectance, at normal incidence, hold well below the gap and above the vibrations, and the polarisability is by Clausius and Mossotti's relation. A single permittivity is a mean over directions, and the single index and the reflectance follow from the mean electronic permittivity. The principal indices are listed lowest first, and the birefringence is their spread.", "Tensors have x along a and y in the plane of a and b, and a Born tensor is that of the atom at its site's listed position, with a row for each direction of the field. An element's sites are numbered in the structure's order.", "The structure's stability wasn't tested in HSE06.", "The values leave out spin–orbit coupling.", "The remaining notes are on the crystal's structure and ground state.", "In a wide-gap oxide of Ti, V, Nb, Ta, Mo or W, the gap in r²SCAN is typically 0 to 15% below the measured edge of absorption, by our tests."], "values": {"electronic_permittivity": 4.03, "refractive_index": 2.01, "principal_refractive_indices": [1.993, 2.015, 2.015], "birefringence": 0.022, "reflectance_below_the_gap": 0.112, "electronic_polarisability_Å3_per_formula_unit": 12.7, "electronic_permittivity_tensor": [[4.06, 0, 0], [0, 4.06, 0], [0, 0, 3.97]], "born_charges_e": [{"site": "Mg1", "mean": 2.13, "tensor": [[2.09, 0.28, 0], [-0.28, 2.09, 0], [0, 0, 2.2]]}, {"site": "Mg2", "mean": 2.06, "tensor": [[2.2, -0.18, 0], [0.18, 2.2, 0], [0, 0, 1.78]]}, {"site": "Ti", "mean": 5.26, "tensor": [[5.37, 0.72, 0], [-0.72, 5.37, 0], [0, 0, 5.04]]}, {"site": "Sn", "mean": 4.58, "tensor": [[4.51, -0.75, 0], [0.75, 4.51, 0], [0, 0, 4.71]]}, {"site": "O1", "mean": -2.42, "tensor": [[-1.81, 0.36, 0.3], [0.37, -3.2, -1.0], [0.4, -1.04, -2.25]]}, {"site": "O2", "mean": -2.26, "tensor": [[-2.55, 0.16, -0.7], [0.21, -1.89, 0.38], [-0.68, 0.4, -2.33]]}]}, "structure": {"cell": {"a": 5.155, "c": 13.848}, "sites": [["Mg", "3a", 0, 0, 0], ["Mg", "3a", 0, 0, 0.4967], ["Ti", "3a", 0, 0, 0.209], ["Sn", "3a", 0, 0, 0.7086], ["O", "9b", 0.0378, 0.3447, 0.2716], ["O", "9b", 0.042, 0.6754, 0.7741]], "relaxed_in": "r²SCAN", "starting_structure": "a calculated one from the Alexandria database"}, "ground_state": {"method": "r²SCAN", "program": "dft", "energy_above_hull_meV_per_atom": 30, "magnetic_order": "none"}, "run_times": {"this_property": ["HSE06 single point (10 atoms, 3×3×3 k-mesh): 7 s on 16 vCPUs (AMD EPYC).", "HSE06 DFPT permittivity and Born charges with their ground state (10 atoms, 3×3×3 k-mesh, further k-points of its own for the field's response): 31 s on 16 vCPUs (Intel Xeon).", "Together these used 10 vCPU-minutes."]}}